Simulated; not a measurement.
{"property": "adsorption energy", "adsorbate": "CF3", "adsorbate_name": "trifluoromethyl radical", "adsorbate_formula": "CF3", "surface": "bare NiAl(110)", "series": ["Adsorption of CFx on bare NiAl(110), changing the number of F", "Adsorption of CF3 on bare silicides and aluminides, changing the compound"], "definition": "The energy of the slab with one adsorbate, less those of the relaxed clean slab and the free adsorbate, so that a negative one means binding. It has no zero-point, thermal or spin–orbit term.", "method": "Plane-wave PAW DFT, with a dipole correction and Gaussian smearing of 0.2 eV, extrapolated to none. r²SCAN+rVV10 relaxed the slabs at a cutoff of 570 eV with a shifted 2×2 mesh, and their energies are single points with a Γ-centred 3×3 mesh. rev-vdW-DF2 and vdW-DF2 each relaxed the lowest structure and its references again, with no search of its own (so a looser form may be lower in it) and with the slab scaled to its own lattice, at 510 eV (570 for vdW-DF2). The free adsorbate is in a box, at Γ with 0.01 eV of smearing. The DFT code's cutoffs are the middle of a smooth edge, and its single points have its search for lower electronic states. The slab's runs have no spin, and that with the adsorbate was tested for a magnetic state.", "slab": "The slab was cut from the bulk crystal, with 4 atomic layers. The lowest 2 are held at the bulk's places. Its cell has 32 Ni and 32 Al, and one adsorbate on one side, which is 1.08 per nm².", "search": "The learned potential PET-MAD with D3 and another learned potential proposed poses from 208 starts and 48 further moves. DFT took a few steps in 12 trials, and went on to relax 4. The search was for the whole molecule, and didn't look for its reactions, whose products may lie much lower. Starts were put in contact, so a barrier may lie between the gas and a structure here.", "known_errors": "Against 21 measured energies of atoms, CH₃, CO and NO on late transition metals, most at a higher coverage than ours, r²SCAN+rVV10 failed our check. It missed them by 0.55 eV on average (23% of their mean), always binding too strongly, and changes between like cases by 0.14 eV (38%). The other methods' errors in the energies were 20% in rev-vdW-DF2, 8% in vdW-DF2 and 8% in RPBE. For CO and NO alone r²SCAN+rVV10's error was 51%, and it put CO on another site on 4 of 5 metals where it is measured on top. None of those adsorbates had F. Against the RPA on its own structures, on Cu, Ru, Mo and TiN, r²SCAN+rVV10 bound molecules more strongly by 0.42 eV on average (44%, in 38 cases), and atoms and radicals by 0.45 eV (12%, in 17). rev-vdW-DF2 did so by 21% and 13%. In 70 random cases, two searches that were at least as thorough as this one differed by over 0.05 eV in five (by up to 1.2 eV, or about 50%), and in a sixth only one of them found a minimum with the molecule whole. So a lower structure is missed in a few per cent or more. In 25 cases, 1.3 to 2 times the area moved the energy by 0.02 eV on average (1%), and 0.19 at most. On ten metallic faces two more held layers moved CO's and O's energies by 0.06 eV on average (2%), and by 0.13 at most.", "adsorption_energy_eV": {"r²SCAN+rVV10": -1.49, "rev-vdW-DF2": -1.63, "vdW-DF2": -1.68}, "agreement": "The 3 functionals agree on the sign. They span 0.19 eV, or 13% of r²SCAN+rVV10's value.", "lower_product_from_another_start": {"about": "So in r²SCAN+rVV10 the whole adsorbate is at best metastable. The barrier to this wasn't calculated and may be high, and other products may lie lower.", "binding": "It is split into CF2 (bonded to the surface's Ni) and F (bonded to the surface's Al). Within the adsorbate 1 C–F bond opened.", "energy_from_the_same_zero_eV": {"r²SCAN+rVV10": -2.53, "rev-vdW-DF2": -2.55, "vdW-DF2": -2.59}}, "in_r²SCAN+rVV10": {"geometry": {"about": "A bond here is a distance within 0.4 Å of the sum of two covalent radii, or 0.3 Å with H.", "binding": "Its C is bonded to 1 Al of the surface.", "bonds_to_the_surface": {"adsorbate C (which had bonds to 3 F) to surface Al": {"ang": [2.08], "bond_index_ICOBI": [0.68]}}, "height_of_its_lowest_C_over_the_outermost_Al_and_Ni_ang": 2.35, "its_most_changed_bonds_free_and_adsorbed_ang": {"C–F": [[1.32, 1.37], [1.32, 1.362], [1.32, 1.361]]}, "angles_free_and_adsorbed_deg": {"at its bonded C": [[111.2, 111.2, 111.2], [105.4, 105.4, 105.5]]}, "largest_move_in_the_slab_but_for_H_ang": {"Al": 0.17}, "shortest_distance_to_its_periodic_images_ang": 7.96}, "parts_of_the_energy_eV": {"straining_the_slab": 0.12, "straining_the_adsorbate": 0.32, "joining_the_two_in_those_shapes": -1.93}, "rVV10's_term_within_the_whole_eV": -0.18, "bader_charges_e": {"net_on_the_adsorbate's_atoms": -0.81, "at_its_closest_bonds_before_and_after": {"adsorbate C (which had bonds to 3 F)": [1.99, 1.25], "surface Al": [1.51, 1.86]}}, "dipole_of_the_free_adsorbate_debye": 0.27, "work_function_clean_and_covered_eV": [4.87, 5.57], "moments_muB": {"free_adsorbate": 1.0, "clean_slab": 0.0, "slab_with_the_adsorbate": 0.0, "of_which_on_the_adsorbate_by_hirshfeld": 0.0}, "vibrations": {"about": "Harmonic and unscaled. The slab is fixed but for atoms bonded to the adsorbate (unless 6.5 or more times as heavy as their partner), so some modes are partly the slab's. The zero-point change is with all of it fixed. The adsorbed list has only modes with over 12% of their kinetic energy on the adsorbate. Modes against the surface are rough, and those under 100 cm⁻¹ aren't listed.", "free_per_cm": [1230, 1227, 1079, 700, 505, 505], "adsorbed_per_cm": [1080, 1007, 984, 698, 502, 497, 365, 262, 254, 176, 174], "change_of_zero_point_energy_on_adsorption_eV": 0.01}, "structure": {"about": "In Å, from the slab's nearest atom, with z along the outward normal.", "cell_ang": [[11.43, 0.0, 0.0], [-5.715, 8.082, 0.0], [0.0, 0.0, 23.0]], "adsorbate": ["C 0.07 0.00 2.08", "F 1.35 -0.02 2.56", "F -0.51 1.10 2.64", "F -0.55 -1.07 2.64"], "nearest_atoms_of_the_slab": ["Al 0.00 0.00 0.00", "Al 2.89 0.00 -0.18", "Ni -1.47 -2.03 -0.39", "Ni -1.47 2.03 -0.39", "Ni 1.47 2.04 -0.40", "Ni 1.47 -2.03 -0.40", "Al -2.89 0.00 -0.19", "Al 0.00 4.03 -0.18", "Al 0.00 -4.04 -0.18", "Ni 1.41 0.00 -2.25"]}}, "as_the_other_functionals_relaxed_it": {"rev-vdW-DF2": {"lattice_longer_by_percent": 0.8, "bond_from_its_C_to_Al_ang": 2.09}, "vdW-DF2": {"lattice_longer_by_percent": 2.8, "bond_from_its_C_to_Al_ang": 2.09}}, "orbital_levels_from_the_vacuum_eV": {"about": "An empty level within 1.2 eV of the vacuum is left out.", "r²SCAN+rVV10": {"free_adsorbate": {"highest_filled": -6.77, "lowest_empty": -2.92}}}, "runs_below": "They are those on the slab with its adsorbate, and any that ran out of memory. The references' had like inputs, and are left out with their warnings. The first steps were stopped after six on purpose, which the DFT code can call a failure.", "run_times": ["relaxations with a learned potential, and not DFT (68 atoms): 16 s on one shared H100.", "search for poses with the learned potential PET-MAD-S 1.6.0 and D3 (68 atoms): 676 s on 16 vCPUs (AMD EPYC).", "r²SCAN+rVV10 first steps from several poses in the DFT code, 4 runs (68 atoms): 285 to 1,311 s each on 8 vCPUs (Intel Xeon).", "r²SCAN+rVV10 relaxation, 2 runs (68 atoms): 110 to 130 s each on 8 vCPUs (AMD EPYC).", "r²SCAN+rVV10 forces at displaced structures, for vibrations, in the DFT code (68 atoms): 789 s on 8 vCPUs (AMD EPYC).", "r²SCAN+rVV10 single point, 3 runs (68 atoms): 221 to 807 s each on 8 vCPUs (AMD EPYC).", "rev-vdW-DF2 relaxation, 2 runs (68 atoms): 71 to 329 s each on 8 vCPUs (AMD EPYC, Intel Xeon).", "rev-vdW-DF2 single point, 2 runs (68 atoms): 88 to 98 s each on 8 vCPUs (AMD EPYC).", "vdW-DF2 relaxation, 2 runs (68 atoms): 87 to 136 s each on 8 vCPUs (AMD EPYC).", "vdW-DF2 single point, 2 runs (68 atoms): 92 to 233 s each on 8 vCPUs (Intel Xeon)."]}